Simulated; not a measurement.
{"fragment": "SiHI", "formula": "SiHI", "face": "ZrSi₂(021)", "about": "Part of a network of reactions for the thermal atomic layer deposition of ZrSi2 on itself. The slab was cut from the crystal at rev-vdW-DF2's lattice (a = 3.698, b = 14.789, c = 3.674 Å), and is 8.9 Å thick, with its lowest 56% of atoms held and Si outermost. In rev-vdW-DF2 it had the lowest surface energy, by only 2.8%, of 36 endings of 9 low-index faces that aren't polar, each in its smallest cell, at chemical potentials midway between those of the film's equilibria with its two neighbouring solids. In rev-vdW-DF2's tests of this slab with Cl, CO and an adatom, a finer k-mesh than the energies' moved an energy of adsorption by up to 0.02 eV (1.3%), a wider cell (where the site was the same) by 0.03 eV (2.3%), and more held layers by 0.10 eV (7.1%), where the percentages are of those energies' mean size. By rev-vdW-DF2's static energies this ending would take up more Si even at the film's Si-poor limit, so a lone fragment here binds to a face that would probably be partly covered.", "method": "Plane-wave PAW DFT. rev-vdW-DF2 made the structures and vibrations, from starts that learned potentials proposed, and r²SCAN+rVV10, optB88-vdW and RPBE are single points on those structures. optB88-vdW is close kin to rev-vdW-DF2, so their agreement shows little, and RPBE has no dispersion, so it binds large fragments too weakly. A star marks what is adsorbed. Each fragment is alone in its cell on a clean face, where a film that grows is crowded and rough. Energies are electronic, with no zero-point energy unless they say so. The slab is Zr18Si36, with its lowest 30 atoms held, in a cell of 0.92 nm² by 25 Å, with a dipole correction. Its k-mesh is 2×2 shifted for structures and 3×3 for energies, which are extrapolated from a Gaussian smearing of 0.2 eV. Each energy had a search for lower electronic states. rev-vdW-DF2's also tested for a magnet, and the other methods have spin only where it found one. Free molecules and solids were relaxed in rev-vdW-DF2 too, in cells and meshes of their own, and each method has one cutoff for them and the slab. Atoms count as bonded within 1.22 times the sum of their covalent radii plus 0.1 Å, and hollows of different stacking aren't told apart. Wavenumbers are with the slab held still, so by the reduced mass the stretch of a bond to one of its atoms is too low, by up to about half where that atom is much the lighter.", "search": "The learned potential PET-MAD relaxed 40 starts, which were made by docking it at random sites. It then tried 16 changes to the lowest. Another learned potential relaxed 96 more starts. DFT relaxed 5 of the proposed structures.", "known_errors": ["Against 9 binding energies of H, O and small molecules on Ru, Rh and Ir, derived from measurements, the mean absolute error was 0.33 eV (29% of the mean size) in rev-vdW-DF2, 0.49 (43%) in r²SCAN+rVV10, 0.33 (29%) in optB88-vdW and 0.29 (25%) in RPBE. In rev-vdW-DF2, all of them were too strong. RPBE's error is mostly that of NH₃ and two alkanes, which it binds too weakly or not at all. In rev-vdW-DF2, 7 differences between them of over 0.2 eV (0.61 on average) were 25% off, and 100% had the right sign. So rev-vdW-DF2 missed our pass mark (0.2 eV and 25%, with differences under 50% off and 85% right in sign). Trends between faces are barely tested. No measured case had a halogen, a precursor or a large ligand, or was on Mo or a compound.", "A random 75 early fragments were searched again, about three times as hard and from another seed. In rev-vdW-DF2 that found a state over 0.1 eV lower (3% of a mean formation energy) in 6 of them, by at most 0.8 eV. The larger ones among them had had about 50 to 65 starts on PET-MAD, where later ones have 112."], "first_starts_that_became_something_else_on_PET-MAD": {"SiH* + I*": 8}, "formation_energy_eV": {"reaction": "SiH4(g) + HI(g) → SiHI* + 2 H2(g)", "rev-vdW-DF2": -1.72, "r²SCAN+rVV10": -1.83, "optB88-vdW": -1.66, "RPBE": -1.12, "range": "0.71 eV, 45% of their mean size (0.17 eV without RPBE)", "signs": "agree"}, "in_rev-vdW-DF2": {"bonded": "Si to 2 Si and 1 Zr", "bonds_to_the_slab_Å": {"Si1–Si(s)": [2.4, 2.4], "Si1–Zr(s)": [3.3]}, "own_bonds_Å": {"Si1–H2": 1.5, "Si1–I3": 2.53}, "bader_charge_e": -0.13, "bader_charges_e": {"Si1": 0.95, "H2": -0.62, "I3": -0.47}, "work_function_eV": {"clean": 4.95, "with_it": 4.92}, "d_band_centre_of_the_bonded_atoms_when_clean_eV": 1.29, "largest_move_of_a_slab_atom_Å": 0.1, "wavenumbers_cm-1": "27 30 58 223 241 315 539 636 2088", "poses_and_their_eV_above_it_on_the_structures_mesh": [["Si to 2 Si and 2 Zr; H to 1 Zr", -0.04], ["Si to 2 Si and 1 Zr", 0.0], ["Si to 2 Si and 1 Zr", 0.11], ["Si to 1 Si and 2 Zr; I to 1 Si and 1 Zr", 0.13], ["Si to 1 Si and 1 Zr; I to 1 Si and 1 Zr", 0.13]], "structure_Å": "Si1 0.00 0.00 1.15; H2 -0.95 0.64 2.11; I3 1.64 -1.10 2.73; Zr(s) 1.81 -1.21 -1.32; Si(s) 1.11 1.40 -0.46; Si(s) -0.88 -1.56 -0.46"}, "run_times": ["a search for a fragment's poses with the learned potential PET-MAD (57 atoms): 133 s on 16 vCPUs (Intel Xeon).", "relaxations with a learned potential, and not DFT (57 atoms): 6 s on one shared H100.", "rev-vdW-DF2 relaxation of a slab, 6 runs (54 to 57 atoms): 18 to 208 s each on 16 vCPUs (AMD EPYC, Intel Xeon).", "rev-vdW-DF2 single point on a slab, with a search for lower electronic states, 4 runs (54 to 57 atoms): 11 to 285 s each on 16 vCPUs (AMD EPYC, Intel Xeon).", "r²SCAN+rVV10 single point on a slab, with a search for lower electronic states, 2 runs (54 to 57 atoms): 57 to 105 s each on 16 vCPUs (AMD EPYC, Intel Xeon).", "optB88-vdW single point on a slab, with a search for lower electronic states, 2 runs (54 to 57 atoms): 32 to 50 s each on 16 vCPUs (AMD EPYC, Intel Xeon).", "RPBE single point on a slab, with a search for lower electronic states, 2 runs (54 to 57 atoms): 9 to 16 s each on 16 vCPUs (AMD EPYC).", "rev-vdW-DF2 force constants of an adsorbate by finite differences in the DFT code (57 atoms): 123 s on 16 vCPUs (AMD EPYC)."]}